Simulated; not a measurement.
{"formula": "K2PdCl6", "space_group": "Fm-3m", "property": "infrared spectrum", "method": {"name": "r²SCAN, from the harmonic vibrations at Γ and the Born charges", "program": "dft", "known_error": "In our tests of r²SCAN on 200 measured infrared and Raman lines of 41 crystals, half of the frequencies were within 1.6% and nine in ten within 7%, soft ones worst, but no intensity was compared with a measurement."}, "notes": ["By symmetry, the optical modes are A1g + Eg + 2T2g, seen in Raman spectra alone; 3T1u, seen in infrared spectra alone; and T1g + T2u, seen in neither.", "Only a few kinds of bond are examined in naming a mode's motion, so it may also stretch others.", "The lines are at their harmonic, transverse frequencies, and a negative one is imaginary. Stability away from Γ wasn't calculated. Intensities are areas, averaged over directions and for a mole of the formula as it's written. A relative one has the largest as 100, and is null where symmetry forbids the line. Only the main shares of the kinetic energy are given.", "The remaining notes are on the crystal's structure and ground state.", "In our tests on compounds of Rh, Ir, Pd, Pt or Au with oxygen or a halogen, the gap in r²SCAN was typically 30 to 50% narrower than HSE06's, which may itself be too wide."], "caution": "Some of these results are doubtful; see the notes after them.", "structure": {"cell": {"a": 9.758}, "sites": [["K", "8c", 0.25, 0.25, 0.25], ["Pd", "4a", 0, 0, 0], ["Cl", "24e", 0.2385, 0, 0]], "relaxed_in": "r²SCAN", "starting_structure": "a measured one from the Crystallography Open Database"}, "values": {"infrared_active_lines": 3, "strongest_line_cm-1": 344, "its_intensity_km_per_mol": 364, "total_intensity_km_per_mol": 648, "highest_polar_longitudinal_frequency_cm-1": 355, "lines": [{"frequency_cm-1": -13, "symmetry": "T1g", "relative_intensity": null, "raman_active": false, "kinetic_energy": "Cl 100%", "motion": "turns PdCl₆ groups"}, {"frequency_cm-1": 74, "symmetry": "T1u", "relative_intensity": 77, "raman_active": false, "kinetic_energy": "K 80%"}, {"frequency_cm-1": 75, "symmetry": "T2g", "relative_intensity": null, "raman_active": true, "kinetic_energy": "K 99%"}, {"frequency_cm-1": 133, "symmetry": "T2u", "relative_intensity": null, "raman_active": false, "kinetic_energy": "Cl 100%", "motion": "bends PdCl₆ groups"}, {"frequency_cm-1": 162, "symmetry": "T2g", "relative_intensity": null, "raman_active": true, "kinetic_energy": "Cl 99%", "motion": "bends PdCl₆ groups"}, {"frequency_cm-1": 186, "symmetry": "T1u", "relative_intensity": 0, "raman_active": false, "kinetic_energy": "Cl 81%, Pd 19%", "motion": "bends PdCl₆ groups"}, {"frequency_cm-1": 287, "symmetry": "Eg", "relative_intensity": null, "raman_active": true, "kinetic_energy": "Cl 100%", "motion": "stretches Pd–Cl antisymmetrically"}, {"frequency_cm-1": 321, "symmetry": "A1g", "relative_intensity": null, "raman_active": true, "kinetic_energy": "Cl 100%", "motion": "stretches Pd–Cl symmetrically"}, {"frequency_cm-1": 344, "symmetry": "T1u", "relative_intensity": 100, "raman_active": false, "kinetic_energy": "Cl 54%, Pd 46%", "motion": "stretches Pd–Cl antisymmetrically"}]}, "ground_state": {"method": "r²SCAN", "program": "dft", "energy_above_hull_meV_per_atom": 0, "magnetic_order": "none"}, "notes_on_the_results": {"notes": ["The Born charges, as means over directions and each element's atoms, are 1.22 for K, 1.41 for Pd and −0.64 for Cl. A line's dipole needn't follow from the mean Born charges, since their principal values run from −1.46 to −0.23 for Cl. A flat surface's strongest phonon polariton, at which the permittivity is −1, lies at 353 cm⁻¹.", "The lowest vibration at Γ, at 13i cm⁻¹, is too near zero to tell whether the crystal would distort."]}, "run_times": {"this_property": ["r²SCAN DFPT Γ-point phonons, permittivity and Born charges with their ground state (9 atoms, 5×5×5 k-mesh, further k-points of its own for the field's response): 22 s on 16 vCPUs (AMD EPYC)."]}}